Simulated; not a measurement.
{"formula": "GdIrGe2", "space_group": "Immm", "property": "plasma frequency and Fermi velocity", "method": {"name": "r²SCAN", "program": "The DFT code and BoltzTraP2 26.3.1", "known_error": "In our tests on 28 metals, its plasma frequencies missed the measured ones by 13% in the median and were mostly too high, most of all in the magnets Fe and FeSn, at 1.7 and 2.6 times the measured."}, "notes": ["BoltzTraP2 interpolated the bands from 1334 irreducible k-points. The sums over the Fermi surface are at 300 K, without spin–orbit coupling. The plasma frequency is Drude's, unscreened. All electrons are taken to have one mean free path λ, which isn't calculated. Correlations that make electrons heavier are left out.", "These are the figures of the magnetic order that is given, and can change much with that order.", "The remaining notes are on the crystal's structure and ground state.", "r²SCAN can choose the wrong magnetic order in a metal."], "caution": "The crystal's structure or ground state is in some doubt; see the notes after the results.", "structure": {"cell": {"a": 4.301, "b": 8.872, "c": 16.082}, "sites": [["Gd", "4g", 0, 0.2395, 0], ["Gd", "4i", 0, 0, 0.2062], ["Ir", "8l", 0, 0.2481, 0.3542], ["Ge", "4i", 0, 0, 0.4223], ["Ge", "4j", 0.5, 0, 0.077], ["Ge", "8l", 0, 0.3459, 0.2001]], "relaxed_in": "r²SCAN", "starting_structure": "a calculated one from the Open Quantum Materials Database"}, "values": {"plasma_frequency_eV": 3.1, "rms_fermi_velocity_1e5_m_per_s": 4.9, "resistivity_times_mean_free_path_1e-16_ohm_m2": 26.4, "lowest_plasma_frequency_eV": 2.13, "highest_plasma_frequency_eV": 4.4, "resistivity_times_mean_free_path_along_best_axis_1e-16_ohm_m2": 13.4, "resistivity_times_mean_free_path_along_worst_axis_1e-16_ohm_m2": 55.7}, "ground_state": {"method": "r²SCAN", "program": "dft", "energy_above_hull_meV_per_atom": 0, "magnetic_order": "antiferromagnetic", "kind_of_order_is_decided_in_this_method": false}, "notes_on_the_results": {"notes": ["The plasma frequency is 4.40 eV along a, 2.23 along c and 2.13 along b, with a root mean square of 3.10. On their own k-mesh, these sums have 0.29 states per eV and atom at the Fermi level.", "The resistivity times λ is 13.4 × 10⁻¹⁶ Ω m² along a, 48.1 along c and 55.7 along b, with a harmonic mean of 26.4.", "The remaining notes are on the crystal's structure and ground state.", "The magnetic order is undecided, since the lowest states are too close to rank with confidence."]}, "run_times": {"this_property": ["r²SCAN single point with band energies, 10 runs (16 atoms, 288 k-points, spin-polarised): from 63 s (bands at 85 k-points) to 4.0 min (bands at 320 k-points) on 16 vCPUs (AMD EPYC), summing to 30 min.", "BoltzTraP2, band interpolation and Boltzmann transport, 4 runs (16 atoms, 14 bands): from 5 s (85 irreducible k-points) to 12 s (1,334 irreducible k-points) on 4 vCPUs (AMD EPYC), summing to 27 s.", "Together these used 8.0 vCPU-hours."]}}